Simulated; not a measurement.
{"formula": "Cr6BC3", "space_group": "Amm2", "property": "relaxed structure and formation energy", "method": {"name": "r²SCAN", "program": "dft", "known_error": "On magnetic metals in our tests, it missed measured formation enthalpies by 0.08 eV per atom and volumes by 2% on average. Its competing phases and elements may have used any of our builds. Put on one zero, their energies agreed within 0.13 meV per atom in nine of ten, but about one magnetic run in fifty ended in another state."}, "notes": ["A learned potential took the relaxation's first steps, and DFT finished it. No distortion of lower symmetry was looked for, except any that an order of spins or orbitals brings, so the crystal may be unstable against one.", "The hull is built from a list of measured and predicted phases of these elements, in the same method. Most of those were relaxed by a learned potential and then loosely by DFT, which in a few left the potential's cell as it was.", "In our tests the cohesive energies of 22 transition metals missed by 0.4 eV per atom on average, and a compound carries its elements' errors in proportion.", "The states at the Fermi level are averaged over about 0.1 eV.", "A label such as Cr1 counts that element's sites, in the structure's order.", "Our list of phases has no other structure of this formula, so none was compared.", "The relaxed crystal is itself among the listed phases, one from the Materials Project.", "r²SCAN puts the magnetic metals Cr, Fe and Co too low in energy beside many of their compounds, so one that has been made can seem unstable, most of all where that element is among its competing phases. In our tests, the formation energies of CoSb, Co₂P, Zr₂Co, HfCo₂, FeGe, FeSi and Cr₃Si lay about 0.1 to 0.2 eV per atom above measured ones, but those of Pt's alloys with Cr or Fe (CrPt₃, FePt, FePt₃ and Fe₃Pt) lay about as far below.", "r²SCAN can give a metal moments that are too large, or that the real one lacks, and can choose the wrong order."], "values": {"formation_energy_eV_per_atom": -0.047, "energy_above_hull_meV_per_atom": 41, "cohesive_energy_eV_per_atom": 5.04, "band_gap_eV": 0.0, "states_at_fermi_level_per_eV_per_atom": 0.51, "unenhanced_sommerfeld_coefficient_mJ_per_K2_per_mol_of_atoms": 1.21, "density_g_per_cm3": 6.46, "volume_Å3_per_atom": 9.22, "magnetic_order": "antiferromagnetic", "kind_of_order_is_decided_in_this_method": true, "net_moment_μB_per_formula_unit": 0.0, "dimensions_of_bonding": 3, "is_polar": true, "nearest_neighbours_Å": {"Cr–C": 1.93, "Cr–B": 2.05}, "neighbours": {"Cr1": "2 C at 1.98 Å, 2 B at 2.05 Å and 12 Cr at 2.69 to 2.86 Å", "Cr2": "4 C (2 at 1.93 and 2 at 1.95 Å) and 12 Cr at 2.66 to 2.97 Å [CrC₄ tetrahedron, angles 95 to 121°]", "Cr3": "3 C (2 at 1.98 and 1 at 2.43 Å), 2 B at 2.20 Å and 11 Cr at 2.60 to 2.86 Å", "Cr4": "4 C (2 at 1.97 and 2 at 2.19 Å), 1 B at 2.42 Å and 11 Cr at 2.60 to 2.97 Å", "B": "8 Cr (2 at 2.05, 4 at 2.20 and 2 at 2.42 Å)", "C1": "8 Cr (2 at 1.93, 4 at 2.19 and 2 at 2.43 Å, the nearest two 95° apart)", "C2": "6 Cr (1 at 1.95, 2 at 1.97 and 3 at 1.98 Å)"}, "lowest_mixture_of_other_formulas": [{"formula": "Cr3C2", "space_group": "Pnma", "share_of_atoms": 0.75, "formation_energy_eV_per_atom": -0.004, "structure_is_from": "the Materials Project"}, {"formula": "CrB", "space_group": "I4_1/amd", "share_of_atoms": 0.2, "formation_energy_eV_per_atom": -0.424, "structure_is_from": "the Materials Project"}, {"formula": "Cr", "share_of_atoms": 0.05}], "energy_above_that_mixture_meV_per_atom": 41}, "structure": {"cell": {"a": 7.039, "b": 2.846, "c": 9.208}, "sites": [["Cr", "2a", 0, 0, 0], ["Cr", "2b", 0.5, 0, 0.1888], ["Cr", "4c", 0.1847, 0, 0.7232], ["Cr", "4c", 0.3154, 0, 0.4433], ["B", "2a", 0, 0, 0.3393], ["C", "2b", 0.5, 0, 0.8299], ["C", "4c", 0.2587, 0, 0.085]], "relaxed_in": "r²SCAN", "before_relaxation": {"source": "a calculated one from the Materials Project", "space_group": "Amm2", "cell": {"a": 6.938, "b": 2.845, "c": 9.211}, "sites": [["Cr", "2a", 0, 0, 0], ["Cr", "2b", 0.5, 0, 0.1869], ["Cr", "4c", 0.1836, 0, 0.7211], ["Cr", "4c", 0.3146, 0, 0.4379], ["B", "2a", 0, 0, 0.3388], ["C", "2b", 0.5, 0, 0.8303], ["C", "4c", 0.2576, 0, 0.0808]]}}, "notes_on_the_results": {"notes": ["Through its 2 to 4 C, each Cr shares edges with 0 to 6 Cr, and corners with 10 to 14 Cr (Cr–C–Cr 70 to 176°). That count leaves out B.", "The formation energy is relative to antiferromagnetic bcc Cr, α-rhombohedral B and graphite."]}, "run_times": {"relaxation_and_ground_state": ["The learned potential PET-OMat, first guess at the structure, which DFT may not use (10 atoms): 10 s on 4 vCPUs (AMD EPYC).", "r²SCAN single point, 4 runs (10 atoms, spin-polarised): from 93 s (120 k-points) to 12 min (432 k-points, light settings) on 4 vCPUs (Intel Xeon), summing to 23 min.", "r²SCAN single point (10 atoms, 576 k-points, spin-polarised, light settings): 56 s on 16 vCPUs (AMD EPYC 9R45).", "r²SCAN relaxation, 5 runs: from 19 s (10 atoms, 432 k-points, 6 steps) to 2.7 min (20 atoms, 216 k-points, spin-polarised, 8 steps) on 4 vCPUs, summing to 7.9 min.", "r²SCAN single point, 54 runs: from 18 s (10 atoms, 576 k-points, spin-polarised, light settings) to 3.4 min (20 atoms, 480 k-points, spin-polarised) on 4 vCPUs, summing to 66 min.", "r²SCAN single point, with its SCF unconverged (10 atoms, 576 k-points, spin-polarised, light settings): 6.2 min on 4 vCPUs (Intel Xeon 6975P-C).", "r²SCAN single point with band energies (20 atoms, 480 k-points, bands at 234 k-points, spin-polarised): 58 s on 16 vCPUs (AMD EPYC).", "Together these used 7.4 vCPU-hours."]}}